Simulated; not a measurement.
{"formula": "CoSn6Sb", "space_group": "C2/m", "property": "Mössbauer parameters", "of": {"nucleus": "121Sb"}, "method": {"name": "r²SCAN", "program": "dft", "known_error": "In our tests its isomer shifts missed 16 measured ones by 0.5 mm/s on average, and its quadrupole couplings missed 83 measured ones of various elements, three of them Sb's, by 10% in the median."}, "notes": ["The parameters are for atoms at rest. Velocities are for the γ ray of 37.13 keV. The coupling is eQVzz, for the ground level's tabulated quadrupole moment Q of −543 mb (Stone, IAEA, INDC(NDS)-0833, 2021).", "The isomer shift is against InSb, from the density at the nucleus by a straight line that is fitted to the measured shifts of 16 sites. In our tests that line put InSb itself at +0.47 mm/s, and not at zero. How well it ranks similar crystals hasn't been tested.", "Spin–orbit coupling is left out, which can move the gradients at and beside Sn and Sb. In our tests it moved some heavy elements' by next to nothing, and Bi's in Bi₂Se₃ by over half.", "The remaining notes are on the crystal's structure and ground state.", "r²SCAN puts the magnetic metals Cr, Fe and Co too low in energy beside many of their compounds, so one that has been made can seem unstable, most of all where that element is among its competing phases. r²SCAN puts grey tin, the reference for Sn, about 0.1 eV per atom too far below white tin, the metal (against the real difference in Mehl et al., arXiv:2010.07168). So a metal's formation energy can be about 0.1 eV too high for each Sn atom, as our fit to measured intermetallics also finds, with a wide scatter. That changes its energy above the hull only where elemental Sn is a competing phase."], "values": {"sites": {"Sb": {"isomer_shift_mm_per_s": -1.0, "quadrupole_coupling_mm_per_s": -4.1, "Vzz_1e21_V_per_m2": 9.36, "asymmetry": 0.7, "Vzz_axis": "at 35° to its shortest bond (to Sn)"}}}, "structure": {"cell": {"a": 13.833, "b": 9.423, "c": 9.63, "beta": 134.6}, "sites": [["Co", "4e", 0.25, 0.25, 0], ["Sn", "4i", 0.1085, 0, 0.2378], ["Sn", "4i", 0.2028, 0, 0.043], ["Sn", "8j", 0.0346, 0.3418, 0.8848], ["Sn", "8j", 0.1447, 0.1588, 0.6762], ["Sb", "4f", 0.25, 0.25, 0.5]], "relaxed_in": "r²SCAN", "starting_structure": "a calculated one from the Alexandria database"}, "ground_state": {"method": "r²SCAN", "program": "dft", "energy_above_hull_meV_per_atom": 158, "magnetic_order": "none"}, "notes_on_the_results": {"notes": ["By Löwdin's projections, Sb's valence shell holds 1.63 s and 3.37 p electrons, of which the p orbital along the axis of Vzz holds 1.05 electrons, and the two across it 1.16 each on average. These counts move charge from anions to cations, so they compare only between sites with like neighbours, and to about 0.03 electron. In our tests an imbalance of under 0.2 electron followed the gradient poorly. In a few test crystals an s electron was worth about −19 mm/s of shift, and a p electron +1."]}, "run_times": {"this_property": ["r²SCAN single point with electric field gradients, 2 runs (16 atoms): 21 s (6×6×6 k-mesh) and 48 s (500 k-points) on 16 vCPUs (Intel Xeon).", "r²SCAN single point (16 atoms, 6×6×6 k-mesh): 64 s on 16 vCPUs (Intel Xeon).", "Together these used 35 vCPU-minutes."]}}